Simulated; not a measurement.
{"formula": "C6H4Cl2MnN2", "space_group": "P2_1/c", "property": "magnetic ordering temperature, exchange couplings and magnons", "method": {"name": "r²SCAN+rVV10 fit to collinear orders' energies, with a classical Monte Carlo", "program": "The DFT code and UppASD 6.0.2", "known_error": "On insulators in our tests, it came within a quarter of the measured ordering temperature for 8 of 17, and was mostly too high."}, "notes": ["These values belong to the calculated collinear order, which may well not be the real one, and another order would have others.", "The couplings are from the energies of collinear orders, with the relaxed crystal held. 12 runs were made, in cells of up to 240 atoms. The k-meshes have 4 to 6 points.", "The Curie–Weiss temperature is much rougher than an ordering temperature, and can have the wrong sign where couplings compete.", "A coupling's neighbours are the number of such pairs that an atom of its first site has, on average.", "With the same couplings, quantum spins S would have mean-field and Curie–Weiss temperatures (S + 1)/S times as large as these classical ones.", "For Cr, Mn, Fe and Ni, r²SCAN's couplings are about 1.2 to 2.2 times too strong (judging by Alaei et al., arXiv:2504.15764). Classical spins order too low, which partly hides that in the temperature.", "The remaining notes are on the crystal's structure and ground state.", "Without a U, the gap in r²SCAN+rVV10 of a compound with moments on an open d shell can be several times too narrow.", "r²SCAN+rVV10 can choose the wrong magnetic order, or give one to a crystal that really has none."], "caution": "Some of these results are doubtful; see the notes after them.", "values": {"neel_temperature_K": null, "mean_field_temperature_K": null, "curie_weiss_temperature_K": -23, "model_keeps_the_order": null, "magnon_bandwidth_meV": null, "mean_spins_with_what_they_induce_μB": {"Mn": 5.0}, "chief_couplings": [{"pair": "Mn–Mn", "distance_Å": 3.62, "neighbours": 2, "spins": "opposed", "J_meV": -3.3}, {"pair": "Mn–Mn", "distance_Å": 3.81, "neighbours": 1, "spins": "parallel", "J_meV": 0.77}, {"pair": "Mn–Mn", "distance_Å": 3.83, "neighbours": 1, "spins": "opposed", "J_meV": 0.66}, {"pair": "Mn–Mn", "distance_Å": 6.37, "neighbours": 1, "spins": "opposed", "J_meV": -0.05}, {"pair": "Mn–Mn", "distance_Å": 6.41, "neighbours": 1, "spins": "parallel", "J_meV": -0.04}, {"pair": "Mn–Mn", "distance_Å": 7.24, "neighbours": 2, "spins": "parallel", "J_meV": -0.38}]}, "structure": {"cell": {"a": 3.621, "b": 14.496, "c": 16.369, "beta": 92.72}, "sites": [["Mn", "4e", 0.2423, 0.1132, 0.4773], ["C", "4e", 0.217, 0.2077, 0.8749], ["C", "4e", 0.2399, 0.0513, 0.8207], ["C", "4e", 0.2544, 0.1484, 0.8086], ["C", "4e", 0.2715, 0.1652, 0.2917], ["C", "4e", 0.3072, 0.1858, 0.7312], ["C", "4e", 0.3136, 0.2194, 0.223], ["N", "4e", 0.2272, 0.5276, 0.3306], ["N", "4e", 0.2278, 0.2008, 0.3663], ["H", "4e", 0.1796, 0.1813, 0.9359], ["H", "4e", 0.2745, 0.0907, 0.2874], ["H", "4e", 0.3407, 0.1409, 0.6792], ["H", "4e", 0.352, 0.187, 0.1645], ["Cl", "4e", 0.2434, 0.7029, 0.9586], ["Cl", "4e", 0.266, 0.5103, 0.0901]], "relaxed_in": "r²SCAN+rVV10", "starting_structure": "a measured one from the Crystallography Open Database"}, "ground_state": {"method": "r²SCAN+rVV10", "program": "dft", "energy_above_hull_meV_per_atom": 253, "magnetic_order": "antiferromagnetic"}, "notes_on_the_results": {"notes": ["They are fitted to E = −Σ J e·e over pairs of unit vectors, so a positive J favours parallel spins. There are 7 couplings, out to 9.1 Å, which take in those of longer bonds. Of the couplings, 1 is too small to tell from none, and taken as none. The fit misses the energies by 0.02 meV per spin, where those energies span 7.4 meV per spin.", "All of one atom's couplings add up to: Mn +5.95 meV. In such a sum each counts as positive where it favours this order. In the model, parallel spins lie 6.0 meV per spin above this order, with the structure held.", "Cooled in UppASD, the model ends in a spiral or canted state, 0.01 meV per spin below this order. That gain is 0.2% of the cooled state's energy. In that state the Mn–Mn pairs at 3.81 Å that are parallel in this order have a mean cosine of +0.70, and the Mn–Mn pairs at 3.83 Å that are opposed in this order have a mean cosine of −0.56. The gain is under twice what the fit misses its own energies by, so it doesn't show which state is really lower.", "In a classical Monte Carlo (UppASD) it is disordered even at a twenty-fifth of the 23 K of mean field, so no ordering temperature or magnons are given. Its couplings of over a twentieth of the strongest join the spins only into chains.", "The remaining notes are on the crystal's structure and ground state.", "The crystal's relaxation began in space group Pnma with 60 atoms in the primitive cell, and didn't keep that symmetry."]}, "run_times": {"this_property": ["r²SCAN+rVV10 single point, 12 runs (spin-polarised): from 19 s (120 atoms, 6 k-points) to 72 s (240 atoms, 4 k-points) on 16 vCPUs (AMD EPYC), summing to 8.8 min.", "UppASD, classical Heisenberg Monte Carlo temperature scan with the model's ground state (8 spins and 32 couplings per cell, supercells of some thousands of spins): 63 s on 16 vCPUs (AMD EPYC).", "Together these used 2.6 vCPU-hours."]}}